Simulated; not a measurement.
{"material": "amorphous SiO₂/largely crystalline HfO₂ with an oxide layer of 75% Lu and 25% Pm", "family": "dipole layers between amorphous silica and largely crystalline hafnia", "design": {"dopant": "Pm", "codopant": "Lu", "share": 75}, "added_cations_1e14_per_cm2": {"Lu": 5.44, "Pm": 1.81}, "method": "Learned potentials made this structure. NEP89 quenched the two films, and PET-MAD relaxed them, and then, with every mass set to 25 u, melted the middle of the stack at 5000 K, held it at 3200 K for 4.5 ps, cooled it to 1400 K in 9 ps and then to 100 K, and relaxed it. r²SCAN in our DFT code at 500 eV (PAW, Γ point, dipole correction) then relaxed it for up to 12 steps, towards 0.12 eV/Å. Atoms tagged 0 stayed where the potentials put them, and those tagged 2 moved as one body. The undoped stacks' and crystalline oxides' values were calculated beforehand in our DFT code, with the same PAW files. A threshold shift is the vacuum step of a blank, which is the same stack with a layer of HfO₂, less this stack's. The learned potential is poor for open 4f shells, so it melted La in place of Pm, and only the DFT relaxation tells the two apart. There Pm is trivalent, with its 4f electrons held in the core, so their levels are left out of the gap.", "check_against_measurements": "This method missed its check: for six elements, differences between mean shifts were 0.32 V off, where 0.25 was allowed and predicting no change gives 0.44. That supports a large change's direction, and not its size. The other quantities are unchecked. No measured shift was compared for Lu. No measured shift was compared for Pm.", "limits": "There is no silicon channel, gate metal or fixed charge, and the layer was put at the interface by hand. The potentials have no explicit long-range electrostatics. PET-MAD's energies favour large dipoles more than r²SCAN's do, so it probably exaggerates differences between layers. The slab's free faces can set its gap. The melt's height is fixed by an assumed volume for each oxide, which the added thickness mostly repeats.", "note": "This is one small glass. Its step scatters from glass to glass by 0.6 to 1.2 V, depending on the layer, so only the mean of many is a prediction. A state's shares are as our DFT code divides it among the atoms, and another division would give other shares.", "caution": "Some of these results are doubtful; see the notes after them.", "zero_of_the_shifts": "The blank only adds HfO₂ to HfO₂, which should shift nothing, yet its vacuum step lies 0.26 ± 0.05 V from that of the stack with no layer, for an unknown cause. So the zero of these shifts is unsure by about that much, and those from the blank were mostly more negative than the measured ones.", "threshold_shift_of_all_cells_V": {"mean": -0.288, "standard_error": 0.068, "cells": 128, "mean_from_the_stack_with_no_layer": -0.024}, "r2SCAN": {"vacuum_step_hafnia_less_silica_eV": -0.85, "slab_gap_eV": 4.332, "highest_filled_state_shares": {"Si": 0.0, "O": 0.95, "Hf": 0.05, "Pm": 0.0, "Lu": 0.0}, "lowest_empty_state_shares": {"Si": 0.06, "O": 0.58, "Hf": 0.22, "Pm": 0.02, "Lu": 0.11}, "threshold_shift_V": -0.546, "largest_force_left_eV_per_angstrom": 0.081, "dopants": {"Lu": {"effective_coordination_number": 4.89, "oxygen_bond_angstrom": 2.181, "share_of_its_oxygens_on_Si": 0.52, "share_of_its_oxygens_on_Hf": 0.56}, "Pm": {"effective_coordination_number": 5.66, "oxygen_bond_angstrom": 2.421, "share_of_its_oxygens_on_Si": 0.22, "share_of_its_oxygens_on_Hf": 0.78}}, "Si_O_Si_bridges": 37, "oxygens_on_one_Si": 22, "O_O_bonds": 0}, "structure_from_the_learned_potentials": {"cell_angstrom": [10.5, 10.5, 29.0], "elements": "Si O O Si O O O O O O O O O O Si O O O O Si O Si O Si O O O Si O O Si O Si Si O O O O O Si O O Si Si Si Si Si O O O O O O Si Si O O O Si Si Si Si O O O O O O Si Si O O O O Hf O O Hf Hf O O Hf O O O O O Hf Hf O O Hf Hf O O Hf O O O O O Hf O O O Hf Hf Hf O O Hf O O O Hf O O O O O O O O Hf O Hf Hf Hf Hf O O O O O O O O Hf Hf Hf Hf O O O Pm O Lu O O Lu O Lu Lu Lu O O O O O O Pm O Lu O", "tags": "10011111001101001000000010101101100110010001010000011001001111001111100122122122222111111222112121112121222112121222112211221121211122121222111111111111111111111111", "positions_angstrom": [[4.906, 5.163, 9.783], [6.033, 1.217, 6.265], [3.886, 8.082, 8.581], [0.013, 0.902, 16.461], [0.453, 2.54, 11.197], [8.655, 6.83, 11.078], [10.456, 0.865, 9.14], [5.291, 6.366, 10.952], [4.447, 2.524, 7.991], [1.002, 2.716, 5.228], [1.004, 10.322, 11.225], [5.14, 1.833, 11.76], [8.086, 0.843, 7.95], [1.674, 8.075, 9.843], [3.244, 1.565, 8.521], [6.092, 9.52, 7.797], [3.352, 4.854, 10.035], [9.304, 9.105, 7.999], [6.905, 5.936, 5.993], [1.547, 9.244, 5.832], [5.449, 5.414, 8.244], [9.769, 4.477, 8.46], [0.288, 3.91, 7.36], [2.596, 6.413, 5.955], [6.28, 6.552, 13.425], [10.462, 9.365, 5.552], [8.447, 10.009, 10.263], [6.982, 0.121, 6.967], [0.954, 10.234, 15.836], [4.784, 4.385, 12.668], [2.14, 1.703, 5.843], [6.744, 8.912, 12.518], [4.965, 6.023, 12.59], [4.805, 9.402, 8.768], [7.857, 9.764, 5.899], [8.778, 3.393, 9.155], [0.535, 7.8, 12.13], [8.753, 5.523, 7.77], [1.642, 5.239, 5.357], [0.864, 8.621, 16.279], [5.622, 3.816, 6.092], [9.032, 7.354, 5.936], [8.516, 5.862, 6.206], [7.766, 3.202, 14.009], [4.952, 2.414, 6.441], [0.935, 1.204, 10.388], [9.152, 8.893, 6.364], [4.192, 6.049, 5.935], [2.104, 0.169, 5.291], [2.278, 7.878, 5.25], [9.487, 4.816, 5.345], [2.486, 1.7, 9.961], [0.319, 5.406, 15.462], [5.515, 5.344, 6.608], [2.284, 7.912, 8.332], [5.414, 9.418, 10.237], [2.138, 6.531, 7.51], [2.01, 1.713, 7.479], [9.107, 10.492, 8.896], [1.616, 8.796, 11.342], [9.718, 6.828, 12.275], [5.659, 3.313, 11.79], [3.814, 0.082, 8.359], [1.738, 9.137, 7.435], [0.118, 4.938, 9.823], [7.164, 3.537, 12.471], [5.854, 3.93, 10.304], [4.264, 10.208, 16.607], [7.24, 7.861, 13.667], [0.465, 4.179, 5.77], [3.65, 2.209, 5.493], [3.034, 9.065, 12.09], [7.312, 10.064, 23.706], [2.064, 3.053, 23.723], [5.246, 6.617, 18.077], [2.064, 10.058, 23.711], [4.507, 6.55, 23.772], [4.874, 9.901, 18.501], [5.936, 3.053, 22.232], [9.751, 3.057, 23.769], [7.311, 3.06, 23.699], [0.691, 10.058, 22.239], [9.753, 6.56, 23.763], [6.418, 4.888, 18.015], [6.179, 6.633, 20.021], [6.1, 10.07, 20.135], [5.946, 1.247, 17.844], [9.026, 6.038, 16.12], [2.257, 4.719, 19.625], [2.064, 6.56, 23.722], [4.507, 3.048, 23.767], [0.693, 3.059, 22.248], [10.386, 3.335, 18.055], [0.565, 1.311, 17.991], [10.076, 4.808, 21.954], [0.064, 3.857, 14.241], [2.1, 8.306, 21.76], [3.918, 5.232, 18.707], [4.181, 2.972, 16.248], [6.79, 2.283, 14.861], [7.348, 8.307, 21.754], [7.721, 4.715, 19.548], [10.075, 8.309, 21.948], [9.123, 4.803, 17.622], [2.103, 4.81, 21.766], [8.606, 8.308, 23.336], [3.356, 1.3, 23.345], [2.027, 8.432, 19.579], [1.39, 6.544, 20.05], [7.35, 4.816, 21.75], [1.843, 1.276, 19.688], [4.507, 10.05, 23.77], [8.802, 6.38, 19.997], [9.753, 10.058, 23.762], [8.603, 1.308, 23.333], [7.347, 1.309, 21.748], [1.844, 3.961, 13.493], [3.182, 10.366, 19.42], [10.075, 1.311, 21.949], [4.82, 1.301, 21.948], [3.876, 8.023, 18.817], [8.424, 9.688, 18.807], [4.825, 4.804, 21.957], [3.356, 8.3, 23.345], [6.268, 3.109, 20.086], [5.185, 1.372, 15.759], [8.603, 4.808, 23.337], [7.726, 7.96, 19.696], [5.938, 10.054, 22.237], [1.463, 4.49, 17.803], [8.752, 2.941, 19.251], [0.069, 2.492, 15.927], [2.1, 1.313, 21.76], [4.824, 8.302, 21.954], [0.782, 3.155, 20.019], [7.313, 6.559, 23.716], [0.82, 10.037, 20.198], [0.694, 6.559, 22.245], [5.942, 6.554, 22.242], [3.359, 4.801, 23.35], [8.108, 9.072, 16.86], [9.816, 8.109, 16.013], [7.028, 8.506, 15.134], [8.134, 7.157, 17.553], [4.008, 8.548, 14.878], [8.999, 0.372, 16.435], [4.828, 10.328, 12.107], [4.715, 0.245, 14.154], [3.233, 2.76, 19.469], [1.692, 4.414, 11.227], [6.249, 8.526, 17.89], [7.485, 1.196, 19.553], [7.309, 8.356, 10.532], [4.956, 3.283, 18.362], [4.521, 6.598, 16.215], [10.201, 5.235, 12.507], [1.95, 7.771, 15.467], [1.103, 8.532, 17.86], [8.802, 7.302, 13.603], [9.182, 2.631, 13.391], [2.874, 5.182, 15.491], [3.688, 6.554, 13.392], [9.079, 3.711, 11.119], [8.322, 4.544, 14.806]]}, "structure_after_r2SCAN": {"cell_angstrom": [10.5, 10.5, 29.0], "elements": "Si O O Si O O O O O O O O O O Si O O O O Si O Si O Si O O O Si O O Si O Si Si O O O O O Si O O Si Si Si Si Si O O O O O O Si Si O O O Si Si Si Si O O O O O O Si Si O O O O Hf O O Hf Hf O O Hf O O O O O Hf Hf O O Hf Hf O O Hf O O O O O Hf O O O Hf Hf Hf O O Hf O O O Hf O O O O O O O O Hf O Hf Hf Hf Hf O O O O O O O O Hf Hf Hf Hf O O O Pm O Lu O O Lu O Lu Lu Lu O O O O O O Pm O Lu O", "tags": "10011111001101001000000010101101100110010001010000011001001111001111100122122122222111111222112121112121222112121222112211221121211122121222111111111111111111111111", "positions_angstrom": [[4.923, 5.064, 9.745], [6.033, 1.217, 6.265], [3.886, 8.082, 8.581], [0.185, 0.649, 16.195], [0.455, 2.474, 11.17], [8.717, 6.735, 10.982], [10.492, 0.826, 9.112], [5.293, 6.246, 10.9], [4.447, 2.524, 7.991], [1.002, 2.716, 5.228], [1.021, 10.261, 11.217], [5.098, 1.728, 11.672], [8.086, 0.843, 7.95], [1.643, 8.033, 9.821], [3.244, 1.565, 8.521], [6.092, 9.52, 7.797], [3.373, 4.736, 9.943], [9.304, 9.105, 7.999], [6.905, 5.936, 5.993], [1.547, 9.244, 5.832], [5.449, 5.414, 8.244], [9.769, 4.477, 8.46], [0.288, 3.91, 7.36], [2.596, 6.413, 5.955], [6.246, 6.437, 13.367], [10.462, 9.365, 5.552], [8.477, 10.019, 10.262], [6.982, 0.121, 6.967], [1.11, 9.986, 15.532], [4.816, 4.253, 12.597], [2.14, 1.703, 5.843], [6.849, 8.739, 12.371], [4.963, 5.888, 12.51], [4.805, 9.402, 8.768], [7.857, 9.764, 5.899], [8.788, 3.362, 9.108], [0.537, 7.718, 12.11], [8.753, 5.523, 7.77], [1.642, 5.239, 5.357], [0.996, 8.387, 16.018], [5.622, 3.816, 6.092], [9.032, 7.354, 5.936], [8.516, 5.862, 6.206], [7.827, 2.967, 13.881], [4.952, 2.414, 6.441], [0.95, 1.143, 10.382], [9.152, 8.893, 6.364], [4.192, 6.049, 5.935], [2.104, 0.169, 5.291], [2.278, 7.878, 5.25], [9.487, 4.816, 5.345], [2.493, 1.674, 9.965], [0.44, 5.167, 15.269], [5.515, 5.344, 6.608], [2.284, 7.912, 8.332], [5.48, 9.327, 10.196], [2.138, 6.531, 7.51], [2.01, 1.713, 7.479], [9.117, 10.498, 8.887], [1.609, 8.721, 11.329], [9.76, 6.692, 12.198], [5.672, 3.187, 11.708], [3.814, 0.082, 8.359], [1.738, 9.137, 7.435], [0.136, 4.905, 9.794], [7.18, 3.365, 12.377], [5.871, 3.818, 10.228], [4.287, 9.936, 16.43], [7.272, 7.704, 13.54], [0.465, 4.179, 5.77], [3.65, 2.209, 5.493], [3.043, 8.952, 12.039], [7.468, 9.791, 23.422], [2.22, 2.78, 23.439], [5.392, 6.354, 17.804], [2.22, 9.785, 23.427], [4.663, 6.277, 23.488], [5.001, 9.608, 18.275], [6.092, 2.78, 21.948], [9.907, 2.784, 23.485], [7.467, 2.788, 23.415], [0.847, 9.786, 21.955], [9.909, 6.287, 23.479], [6.579, 4.64, 17.712], [6.348, 6.348, 19.739], [6.255, 9.806, 19.869], [6.085, 0.96, 17.565], [9.152, 5.804, 15.918], [2.403, 4.455, 19.343], [2.22, 6.287, 23.438], [4.663, 2.775, 23.483], [0.849, 2.787, 21.964], [10.541, 3.068, 17.795], [0.758, 1.042, 17.707], [10.232, 4.535, 21.67], [0.156, 3.618, 14.063], [2.256, 8.033, 21.475], [4.066, 4.972, 18.44], [4.258, 2.71, 16.024], [6.867, 2.015, 14.699], [7.504, 8.035, 21.47], [7.874, 4.459, 19.266], [10.23, 8.036, 21.664], [9.294, 4.567, 17.416], [2.259, 4.538, 21.482], [8.762, 8.036, 23.052], [3.512, 1.028, 23.06], [2.166, 8.17, 19.311], [1.538, 6.275, 19.765], [7.506, 4.543, 21.466], [2.01, 1.001, 19.412], [4.663, 9.778, 23.486], [8.955, 6.113, 19.744], [9.909, 9.786, 23.478], [8.759, 1.035, 23.049], [7.503, 1.036, 21.464], [1.95, 3.796, 13.365], [3.342, 10.075, 19.243], [10.231, 1.038, 21.665], [4.976, 1.028, 21.664], [4.012, 7.749, 18.555], [8.574, 9.447, 18.558], [4.981, 4.532, 21.673], [3.512, 8.027, 23.061], [6.424, 2.843, 19.794], [5.256, 1.097, 15.592], [8.759, 4.535, 23.052], [7.885, 7.693, 19.428], [6.093, 9.781, 21.953], [1.617, 4.239, 17.511], [8.909, 2.667, 18.974], [0.225, 2.236, 15.667], [2.256, 1.04, 21.476], [4.979, 8.029, 21.67], [0.929, 2.892, 19.728], [7.469, 6.286, 23.431], [0.958, 9.778, 19.916], [0.85, 6.286, 21.961], [6.098, 6.282, 21.958], [3.515, 4.528, 23.066], [8.255, 8.861, 16.625], [9.947, 7.89, 15.772], [7.056, 8.375, 14.987], [8.304, 6.937, 17.333], [4.134, 8.283, 14.761], [9.165, 0.143, 16.192], [4.825, 10.21, 12.012], [4.879, -0.104, 14.03], [3.384, 2.498, 19.198], [1.736, 4.315, 11.153], [6.394, 8.258, 17.656], [7.634, 0.934, 19.269], [7.408, 8.285, 10.386], [5.096, 3.045, 18.088], [4.625, 6.363, 15.969], [10.266, 5.115, 12.416], [2.084, 7.495, 15.255], [1.237, 8.321, 17.598], [8.804, 7.059, 13.523], [9.227, 2.426, 13.22], [2.879, 5.041, 15.3], [3.647, 6.392, 13.253], [9.078, 3.636, 11.08], [8.403, 4.302, 14.664]]}, "notes_on_the_results": {"known_limit": "Where our DFT code holds a lanthanide's 4f shell in the core, it uses pslibrary's PAW files with an added f projector. That projector was set by agreement with VASP, so a repeat in VASP isn't wholly independent. "}, "run_times": ["melt and quench of 2 cells with the learned potential PET-MAD, 64 runs (164 atoms): 2,552 to 5,030 s each on 4 vCPUs (AMD EPYC, Intel Xeon).", "r²SCAN relaxation in our DFT code, 128 runs (164 atoms): 147 to 1,136 s each on 16 vCPUs (AMD EPYC, Intel Xeon).", "HSE06 single point in our DFT code, 4 runs (164 atoms): 464 to 1,301 s each on 16 vCPUs (AMD EPYC, Intel Xeon)."]}